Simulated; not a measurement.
{"formula": "SbTe", "space_group": "Imm2", "property": "optical response and colour of a metal", "method": {"name": "r²SCAN+rVV10", "program": "dft", "known_error": "In our tests on 21 metals, its reflectance near 633 nm missed the measured one by 4 percentage points in the median, but by 19 to 28 in copper, TiN and AuAl₂, and in an earlier test by 38 in VN."}, "notes": ["The spectrum is that of independent particles, without local fields or spin–orbit coupling. The free electrons' damping isn't calculated, but taken as 0.1 eV. The transitions between bands are smeared by 0.1 eV, and their lifetimes, which would smooth peaks and dips, are left out.", "A reflectance is a flat surface's at normal incidence, and the colour is that of its mirror reflection in daylight. They and ε are means over polarisations. The film is free-standing and has that mean ε, and the sunlight is AM1.5G. The sphere is far smaller than the wavelength, and a value for a range is a mean over photon energy.", "Local fields would change ε most for light polarised perpendicular to its layers."], "caution": "Some of these results are doubtful; see the notes after them.", "structure": {"cell": {"a": 4.187, "b": 15.042, "c": 4.277}, "sites": [["Sb", "4d", 0, 0.0975, 0], ["Te", "4d", 0, 0.3601, 0.0517]], "relaxed_in": "r²SCAN+rVV10", "starting_structure": "a calculated one from the Alexandria database"}, "values": {"unscreened_plasma_energy_of_free_electrons_eV": null, "polarisation_of_plasmon_and_onset": "none, as they are those of the mean ε", "lowest_plasmon_eV": null, "interband_onset_eV": null, "reflectance_percent": {"450 nm": 62, "550 nm": 57, "633 nm": 60, "650 nm": 60}, "permittivity_at_633_nm": {"ε1": -5.5, "ε2": 24}, "interband_ε2": {"0.5 eV": 61, "0.75 eV": 36, "1 eV": 36, "1.25 eV": 39, "1.5 eV": 34, "2 eV": 22, "3 eV": 17, "5 eV": 4.6}, "plasmonic_quality_−ε1/ε2_at_633_nm": 0.23, "colour_CIELAB": {"L*": 80, "a*": 3, "b*": -3, "C*": 4}, "sunlight_absorbed_by_an_opaque_piece_percent": 43, "daylight_through_a_10_nm_film_percent": 21, "width_of_hyperbolic_range_eV": 0.0, "absorption_of_a_small_sphere_in_water_um2_per_um3": {"400 to 700 nm": 9.4, "700 to 1350 nm": 2.3}, "mean_interband_ε2_from_800_to_2500_nm": 38}, "ground_state": {"method": "r²SCAN+rVV10", "program": "dft", "energy_above_hull_meV_per_atom": 72, "magnetic_order": "none"}, "notes_on_the_results": {"notes": ["In this method it is a semimetal, whose few free carriers depend on how the Fermi level is smeared. Their plasma energy comes out about 0.6 eV (0.7 along a, 0.1 along b and 0.8 along c), which is too rough to count as a value, and the plasmon gets none either.", "Up to 8 eV, the mean ε₂ of the transitions between bands has a local peak of 4.9 at 6.5 eV. It is already over 1 at 0.3 eV, the lowest energy that is looked at, so no onset is given.", "At 633 nm, by axis, ε is −15 + 28i along a, 15 + 6.9i along b and −16 + 37i along c. Depending on the polarisation, it reflects 70% along a, 37% along b and 71% along c, a contrast of 34 points.", "The absorption of a small sphere of it in water has no strong, clear peak between 0.5 and 5 eV, but rises to 79 μm² per μm³ by 5 eV. The sphere's plasmon needs ε₁ near −3.5 and a small ε₂.", "From 4.52 eV to 6.68 eV, ε₁ is negative for one polarisation and positive for another, and that is the widest of several such stretches. But to count as hyperbolic it has to be larger in size than ε₂ in both, and no such range is 0.05 eV wide. Within that stretch it comes nearest at 5.60 eV, where ε is −3.8 + 4.0i along a, 3.8 + 4.5i along b and −3.8 + 3.3i along c.", "The remaining notes are on the crystal's structure and ground state.", "Another structure of this formula, one from the Materials Project in space group P-3m1, lies 69 meV per atom below the crystal.", "The ground state's bands, in r²SCAN+rVV10, touch or overlap only slightly, and that functional can close a real gap."]}, "run_times": {"this_property": ["r²SCAN+rVV10 single point with independent-particle optics (4 atoms, 243 k-points, 69 bands, k·p interpolation between the k-points): 82 s on 4 vCPUs (AMD EPYC)."]}}